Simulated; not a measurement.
{"formula": "LiTl2U2S6", "space_group": "C2/m", "property": "magnetic ground state among collinear orders", "method": {"name": "r²SCAN+rVV10", "program": "dft", "known_error": "On compounds of Ce, Yb and the actinides in our tests, it told rightly whether a magnet has a net moment or is an antiferromagnet in 29 of 41, and gave moments to 30 of 43 that have no magnetic order. Its competing phases and elements may have used any of our builds. Put on one zero, their energies agreed within 0.13 meV per atom in nine of ten, but about one magnetic run in fifty ended in another state."}, "notes": ["The moments are spins alone, and a site's is that within a sphere whose radius is about 0.4 of its atom's shortest bond.", "A label such as S1 counts that element's sites, in the structure's order.", "The values with spin–orbit coupling rest on a further run, with no atom moved and the spins started along c. All the others leave it out. A small change in an actinide's spin doesn't show that the coupling matters little.", "A partly filled 5f shell has several states in r²SCAN, and a calculation can end in one that is up to 0.1 eV per atom above the lowest, with another gap and another ranking of the magnetic orders.", "The moments on uranium are the spins alone, without the orbital moment, which opposes the spin and is usually as large or larger. The real moments on uranium, and their order, may be quite different, or they may vanish.", "r²SCAN puts the filled 5f levels of uranium too high and the empty ones too low, which can close a gap.", "The ground state's two gaps alone don't show whether spin–orbit coupling has inverted the bands.", "r²SCAN+rVV10 can give a metal moments that are too large, or that the real one lacks, and can choose the wrong order."], "caution": "Some of these results are doubtful; see the notes after them.", "values": {"magnetic_order": "antiferromagnetic", "kind_of_order_is_decided_in_this_method": false, "net_moment_μB_per_formula_unit": 0.0, "site_moments_μB": {"U": [1.56, -1.56], "S1": [0.07, -0.07], "S2": [0.07, -0.07]}, "with_spin_orbit": {"sizes_of_spin_moments_μB": {"U": 1.42}}, "without_it_on_the_same_k_points": {"sizes_of_spin_moments_μB": {"U": 1.56}}, "list_of_orders": [{"order": "the ground state's order (spins opposed in none of the U–U pairs at 3.96 Å and all at 7.67 Å)", "energy_meV_per_magnetic_atom": -0.7}, {"order": "parallel spins", "energy_meV_per_magnetic_atom": 0}, {"order": "spins opposed in 1/3 of the U–U pairs at 3.96 Å and all at 7.67 Å", "energy_meV_per_magnetic_atom": 2.5}, {"order": "spins opposed in 1/3 of the U–U pairs at 3.96 Å and none at 7.67 Å", "energy_meV_per_magnetic_atom": 2.6}, {"order": "spins opposed in all of the U–U pairs at 3.96 Å and none at 7.67 Å", "energy_meV_per_magnetic_atom": 102}]}, "structure": {"cell": {"a": 6.824, "b": 11.919, "c": 7.674, "beta": 105.81}, "sites": [["Li", "2a", 0, 0, 0], ["Tl", "4h", 0, 0.1575, 0.5], ["U", "4g", 0, 0.334, 0], ["S", "4i", 0.28, 0, 0.8128], ["S", "8j", 0.2358, 0.1783, 0.1984]], "relaxed_in": "r²SCAN+rVV10", "starting_structure": "a calculated one from the Alexandria database"}, "ground_state": {"method": "r²SCAN+rVV10", "program": "dft", "energy_above_hull_meV_per_atom": 18}, "notes_on_the_results": {"notes": ["By their coarse meshes of k-points, the list's energies can be several meV off.", "The magnetic order is undecided, since the lowest states are too close to rank with confidence. One of them has a net moment of 3.0 μB per formula unit, and the values are for another. Spins are parallel out to 6.87 Å, and opposed in all of the U–U pairs at 7.67 Å and in all at 7.76 Å. The spins form alternating (001) layers, 7.4 Å apart.", "This is the lowest state found from 14 collinear starts. The list's distances and energies, per U, are from rougher runs with fewer k-points, on the structure relaxed from parallel spins. With the full k-points, and relaxed only where that promised a gain, this state lies 0.7 meV per U below parallel spins. Relaxing this order promised next to no gain, so its structure is the one to which the parallel start relaxed. The list leaves out further states, from +10.6 up.", "The ground state's bands, in r²SCAN+rVV10, touch or overlap only slightly, and that functional can close a real gap."]}}